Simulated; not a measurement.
{"formula": "CaPdSeO6", "space_group": "P312", "property": "phonon spectrum", "method": {"name": "harmonic phonons by finite displacements in r²SCAN", "program": "The DFT code for the forces and phonopy 4.13 for the interpolation, with our own scripts for the force constants and sums", "known_error": "In our tests of r²SCAN on insulators without moments, the highest optical frequency at Γ, without any longitudinal shift, was typically 1.3% from the measured one (91 crystals) and the entropy at 298 K 1.2% (62), with nine in ten within about 6 and 4%, but one soft polar mode was 30% too low."}, "notes": ["The force constants are from frozen waves at 4 distinct wavevectors, on a superlattice that is at least 9 Å across.", "The LO–TO splitting is from Born charges and ε∞ found by perturbation theory with r²SCAN.", "The optical frequencies at Γ are without the shift of the longitudinal modes.", "On a superlattice under 10 Å across the displacements may be off by 5% or more, since it has few of the long waves on which they rest.", "The sums over the modes are given whether or not the crystal survives to each temperature, and leave out anharmonicity and thermal expansion.", "An instability between the calculated wavevectors could be missed, as could a weak one to a uniform strain.", "The Debye temperature is that of a Debye spectrum with the same mean frequency, and can lie far from the usual one, which rests on the sound waves.", "The dispersion's lines are in the reciprocal axes of the conventional cell, and run from Γ up to the wave that doubles the primitive cell. A point with * is interpolated, which is least sure for the lowest branches, and can make a real mode imaginary. At ζ = 0 the longitudinal modes have their shift for that direction. On a superlattice under 10 Å across, a low mode with * can be off by half or more, as one was in our test of HfVGe.", "The remaining notes are on the crystal's structure and ground state.", "In our tests on compounds of Rh, Ir, Pd, Pt or Au with oxygen or a halogen, the gap in r²SCAN was typically 30 to 50% narrower than HSE06's, which may itself be too wide."], "values": {"has_imaginary_modes": false, "highest_frequency_cm-1": 712, "optical_frequencies_at_gamma_cm-1": [193, 193, 194, 228, 257, 257, 298, 362, 362, 382, 393, 393, 510, 510, 560, 560, 563, 599, 599, 603, 649, 687, 687, 699], "highest_longitudinal_frequency_at_gamma_cm-1": 710, "frequencies_at_zone_boundary_cm-1": {"A": [74, 74, 114, 176, 176, 235, 246, 246, 277, 285, 364, 364, 373, 394, 394, 511, 511, 568, 568, 578, 600, 600, 600, 683, 683, 704, 707], "M": [86, 116, 131, 175, 183, 208, 222, 258, 276, 295, 324, 331, 347, 401, 425, 519, 526, 547, 587, 599, 606, 612, 628, 655, 680, 688, 703], "L": [86, 105, 142, 182, 192, 204, 224, 253, 266, 297, 314, 341, 346, 404, 428, 518, 535, 545, 584, 594, 596, 627, 633, 638, 672, 692, 700]}, "dispersion_cm-1": {"(ζ, 0, 0)": {"ζ = 0": [0, 0, 0, 193, 194, 210, 228, 257, 259, 298, 362, 365, 382, 393, 407, 510, 550, 560, 563, 590, 599, 603, 649, 665, 687, 688, 699], "ζ = 1/4*": [50, 75, 143, 169, 197, 198, 211, 256, 264, 303, 334, 353, 368, 400, 415, 515, 535, 548, 577, 594, 608, 609, 639, 657, 685, 688, 702], "ζ = 1/2": [86, 116, 131, 175, 183, 208, 222, 258, 276, 295, 324, 331, 347, 401, 425, 519, 526, 547, 587, 599, 606, 612, 628, 655, 680, 688, 703]}, "(ζ, ζ, 0)": {"ζ = 0": [0, 0, 0, 193, 194, 210, 228, 257, 259, 298, 362, 365, 382, 393, 407, 510, 550, 560, 563, 590, 599, 603, 649, 665, 687, 688, 699], "ζ = 1/3*": [115, 121, 158, 164, 169, 210, 232, 237, 257, 306, 323, 341, 362, 391, 429, 518, 528, 540, 562, 603, 605, 624, 634, 653, 674, 694, 702], "ζ = 1/2": [86, 116, 131, 175, 183, 208, 222, 258, 276, 295, 324, 331, 347, 401, 425, 519, 526, 547, 587, 599, 606, 612, 628, 655, 680, 688, 703]}, "(0, 0, ζ)": {"ζ = 0": [0, 0, 0, 193, 193, 223, 239, 257, 257, 326, 362, 362, 382, 393, 393, 510, 510, 560, 560, 576, 599, 599, 603, 687, 687, 699, 710], "ζ = 1/4*": [49, 50, 79, 183, 188, 230, 249, 249, 255, 314, 359, 367, 378, 390, 396, 509, 512, 562, 565, 577, 598, 600, 602, 685, 686, 701, 709], "ζ = 1/2": [74, 74, 114, 176, 176, 235, 246, 246, 277, 285, 364, 364, 373, 394, 394, 511, 511, 568, 568, 578, 600, 600, 600, 683, 683, 704, 707]}}, "density_of_states": {"bin_width_cm-1": 40, "percent_of_modes": [0, 2, 5, 4, 8, 6, 7, 5, 7, 5, 5, 0, 4, 7, 8, 11, 6, 9]}, "mean_frequency_cm-1": 412, "mean_frequency_by_element_cm-1": {"Ca": 204, "Pd": 276, "Se": 320, "O": 484}, "debye_temperature_of_the_mean_frequency_K": 790, "widest_gap_cm-1": 76, "branch_groups": [{"branches": 15, "range_cm-1": [0, 433], "kinetic_energy_percent": {"O": 47, "Ca": 20, "Pd": 17, "Se": 17}}, {"branches": 12, "range_cm-1": [509, 712], "kinetic_energy_percent": {"O": 92}}], "zero_point_energy_meV_per_atom": 76.6, "vibrational_free_energy_meV_per_atom": {"50 K": 76, "100 K": 75, "200 K": 69, "298 K": 56, "600 K": -19, "1000 K": -171}, "vibrational_entropy_J_per_K_mol_atoms": {"50 K": 0.8, "100 K": 3.3, "200 K": 9.8, "298 K": 16.0, "600 K": 30.4, "1000 K": 42.4}, "isochoric_heat_capacity_J_per_K_mol_atoms": {"50 K": 1.9, "100 K": 5.9, "200 K": 13.2, "298 K": 17.7, "600 K": 22.7, "1000 K": 24.1}, "isochoric_specific_heat_at_298_K_J_per_g_K": 0.496, "mean_on_site_force_constant_N_per_m": {"Ca": 109, "Pd": 662, "Se": 614, "O": 251}, "rms_displacement_along_one_axis_at_298_K_Å": {"Ca": 0.08, "Pd": 0.059, "Se": 0.06, "O": 0.081}, "rms_displacement_along_one_axis_at_0_K_Å": {"Ca": 0.048, "Pd": 0.03, "Se": 0.032, "O": 0.054}, "rms_displacement_by_axis_at_298_K_Å": {"Ca": {"c": 0.074, "perpendicular to c": 0.083}, "Pd": {"c": 0.07, "perpendicular to c": 0.053}, "Se": {"c": 0.071, "perpendicular to c": 0.054}, "O": {"c": 0.088, "perpendicular to c": 0.077}}}, "structure": {"cell": {"a": 4.998, "c": 5.026}, "sites": [["Ca", "1a", 0, 0, 0], ["Pd", "1d", "1/3", "2/3", 0.5], ["Se", "1f", "2/3", "1/3", 0.5], ["O", "6l", 0.3812, 0.0272, 0.7058]], "relaxed_in": "r²SCAN", "starting_structure": "a calculated one from the Alexandria database"}, "ground_state": {"method": "r²SCAN", "program": "dft", "energy_above_hull_meV_per_atom": 60, "magnetic_order": "none"}, "notes_on_the_results": {"notes": ["The zone's boundary is listed only where a wave doubles the cell. The softest mode there has 39% of its kinetic energy on Pd, 34% on O and 27% on Se, and moves the atoms mostly perpendicular to c."]}, "run_times": {"this_property": ["r²SCAN single point, 13 runs (9 atoms, 216 k-points): 25 to 47 s each on 4 vCPUs (Intel Xeon), summing to 7.4 min.", "r²SCAN single point, 34 runs (18 atoms, 108 k-points): 8 to 32 s each on 16 vCPUs, summing to 9.9 min.", "r²SCAN DFPT permittivity and Born charges with their ground state (9 atoms, 150 k-points, further k-points of its own for the field's response): 11 s on 16 vCPUs (Intel Xeon).", "phonopy, phonon spectrum and thermal properties from given force constants (9 atoms): 4 s on 4 vCPUs (Intel Xeon).", "phonopy, phonon density of states from given force constants (9 atoms): 2 s on 4 vCPUs (Intel Xeon).", "phonopy, phonon dispersion from given force constants (9 atoms): 1 s on 4 vCPUs (Intel Xeon).", "Together these used 3.2 vCPU-hours."]}}